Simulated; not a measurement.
{"formula": "CaYNiS3", "space_group": "Cmcm", "property": "orbital make-up of the electronic states", "method": {"name": "r²SCAN, with Löwdin's projections of the states", "program": "our DFT code", "known_error": "In our tests on 61 crystals, our DFT code and VASP agreed within 0.05 eV on a centre and 1 point on a share nine times in ten, but another choice of orbitals often changes a share by 10 to 60% of itself, and typically moves a centre by 0.1 eV, or by 0.3 for an early metal's d and 0.7 for a metal's p."}, "notes": ["Our DFT code projects the states on free atoms' orbitals, made orthogonal by Löwdin's method, and our own script averages over energy, so counts and shares are approximate.", "A shell's centre is the mean energy of the middle 80% of its filled states, over all its element's atoms, and its marks are the means around their 10% and 90% points. Its count includes its share of the bonds, so a formally empty shell has one too.", "Energies are from the Fermi level, and states are counted down to −12 eV, or −17 for Y 4d and S 3p. A shell may have gaps between its marks, so its centre is a mean and needn't be a level. Weight in a distant band can pull a mark far out, and the centre too.", "Densities of states are of both spins, and are converged to about 5%, except beside narrow peaks and in dips. Those at the Fermi level are averaged over about 0.1 eV, so beside a steep edge they take in its tail.", "The rest of the states lies in shells that aren't named, such as most elements' outer s, or in no orbital, as between the atoms. Most metals' empty p shells aren't projected on, so their neighbours' counts and shares take in part of that weight.", "The empty d shell of Ca is projected on for the shares, and not for the counts.", "The d shells of Ca and Y are wide enough to take in part of the neighbours' states, so their weight in the filled states and at the Fermi level can be too high.", "The remaining notes are on the crystal's structure and ground state.", "Without a U, r²SCAN can turn an insulating sulfide or selenide with moments into a metal, as r²SCAN did GaV₄S₈ in our tests, though most such metals had no gap in HSE06 either.", "r²SCAN can give a metal moments that are too large, or that the real one lacks, and can choose the wrong order."], "caution": "The crystal's structure or ground state is in some doubt; see the notes after the results.", "values": {"filled_shells": {"Y 4d": {"electrons_per_atom": 2.0, "centre_eV": null, "lower_mark_eV": null, "upper_mark_eV": -1.2}, "Ni 3d": {"electrons_per_atom": 8.8, "centre_eV": -1.98, "lower_mark_eV": -4.2, "upper_mark_eV": -0.6}, "S 3p": {"electrons_per_atom": 5.0, "centre_eV": -3.84, "lower_mark_eV": -5.3, "upper_mark_eV": -1.7}}, "states_at_the_fermi_level_per_eV_per_atom": 0.33, "mean_states_per_eV_per_atom_in_ranges_from_the_fermi_level": {"−1.5 to 0 eV": 0.6, "−0.3 to 0 eV": 0.25, "0 to 0.3 eV": 0.45, "0 to 1.5 eV": 0.14}, "shares_at_the_fermi_level_percent": {"Ni 3d": 67, "S 3p": 19, "Y 4d": 8, "Ca 3d": 2, "the rest": 4}, "states_at_the_fermi_level_per_eV_per_atom_of_its_element": {"Ca 3d": 0.036, "Y 4d": 0.15, "Ni 3d": 1.33, "S 3p": 0.13}}, "structure": {"cell": {"a": 3.819, "b": 12.56, "c": 10.201}, "sites": [["Ca", "4c", 0, 0.2456, 0.25], ["Y", "4a", 0, 0, 0], ["Ni", "4c", 0, 0.5157, 0.25], ["S", "4c", 0, 0.9144, 0.25], ["S", "8f", 0, 0.3616, 0.5824]], "relaxed_in": "r²SCAN", "starting_structure": "a calculated one from the Alexandria database"}, "ground_state": {"method": "r²SCAN", "program": "our DFT code", "energy_above_hull_meV_per_atom": 83, "magnetic_order": "ferromagnetic", "kind_of_order_is_decided_in_this_method": false}, "notes_on_the_results": {"notes": ["Part of Y 4d lies far down, among the s bands, which pull its lower mark down to −12.7 eV, and can pull its centre too, which comes out at −4.55 eV, so neither is given as a value.", "Within 1.5 eV of the Fermi level the density of states, per eV and atom and averaged over about 0.1 eV, is highest (1.18) at −1.15 eV. It stays above half of that from −2.12 to −0.63 eV, which reaches beyond those 1.5 eV. Unaveraged, it is under 0.002, as in a gap or a very light band, from about +0.68 to +0.93 eV.", "The remaining notes are on the crystal's structure and ground state.", "The magnetic order is undecided, since the lowest states are too close to rank with confidence."]}, "run_times": {"this_property": ["Our DFT code, r²SCAN single point with density of states, 2 runs (12 atoms, 400 k-points, 2,268-point k-mesh for the density of states, spin-polarised): 1.9 to 2.0 min each on 16 vCPUs (AMD EPYC).", "Of these, the runs added for the analysis of the shells (methods run: r²SCAN) used 32 vCPU-minutes.", "Of these, the runs added for the analysis of the Fermi level (methods run: r²SCAN) used 30 vCPU-minutes.", "A calculation may also rest on runs that weren't added for it."]}}